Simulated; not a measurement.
{"formula": "LiBr", "space_group": "Fm-3m", "property": "the gap and the moments in a hybrid functional", "method": {"name": "a hybrid functional, starting from the crystal as relaxed in r²SCAN", "program": "dft", "settings": {"hybrid": "PBE0"}, "run_in": "PBE0", "as_run": ["The DFT code calculated the crystal as relaxed in r²SCAN, with no atom moved, in PBE0, which has 25% exact exchange at every range, with the rest of exchange and correlation from PBE."], "in_general": "Bands and any moments are made self-consistent in the hybrid from the ground state's magnetic order, with atoms held and without spin–orbit coupling. The less a crystal screens, the more exact exchange it needs. In our tests against 125 nonmagnetic solids' measured gaps, HSE06 was mostly nearer where PBE0 gave under 5 eV, which averaged 0.5 too wide. PBE0 was nearer above. Beyond 6.5 eV both fell short. The DFT code gives the levels and the moments, and our own scripts find the band edges among them."}, "notes": ["The DFT code calculated the crystal as relaxed in r²SCAN, with no atom moved, in PBE0, which has 25% exact exchange at every range, with the rest of exchange and correlation from PBE."], "structure": {"cell": {"a": 5.481}, "sites": [["Li", "4a", 0, 0, 0], ["Br", "4b", 0.5, 0.5, 0.5]], "relaxed_in": "r²SCAN", "starting_structure": "a measured one from the Crystallography Open Database"}, "values": {"band_gap_by_PBE0_in_eV": 6.9}, "notes_on_the_results": {"notes": ["Band gap (PBE0): 6.90 eV, direct, at Γ. The valence bands are as high at a point near k = (0.13, 0.13, 0), to within 0.01 eV. r²SCAN's own gap is 5.87 eV, and direct. Here k is in the reciprocal axes of the conventional cell."]}, "run_times": {"this_calculation": ["PBE0 single point with band energies (2 atoms, 5×5×5 k-mesh, bands at 2 k-points): 4 s on 16 vCPUs (Intel Xeon)."]}}